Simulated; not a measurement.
{"formula": "PbIn2UBr8", "space_group": "P-1", "property": "refractive index and optical absorption", "method": {"name": "r²SCAN+U by independent particles, moved to HSE06's gap, without excitons, local fields, phonons or spin–orbit coupling", "program": "dft", "known_error": "We have no test on magnets, and in our tests on 54 other crystals with direct gaps over 1.2 eV, it missed the refractive index measured below the gap by 3% on average."}, "notes": ["In a magnet one shift for all transitions is crude, and those within an ion's own shell, which colour many such crystals, are missing. With Pb and uranium, spin–orbit coupling could lower the edge by anything from almost nothing to about 1.2 eV, and no value from this spectrum is corrected for that. If p, d or f levels of Pb and uranium form a band edge, spin–orbit coupling mixes them, which can brighten a weak or forbidden transition, though not one that parity forbids, and can shrink the spread between polarisations. r²SCAN+U misplaces the f levels of uranium, so the transitions from or to them are unreliable.", "Spin–orbit coupling, which is left out, splits a partly filled f shell, and may change the gap and this spectrum markedly.", "The onsets share the error of HSE06's gap. We have no test on such magnets, and in our tests on four magnetic dioxides of actinides HSE06 missed the measured gap by 0.3 eV on average.", "Coordinates of k are in the reciprocal axes of the conventional cell.", "The remaining notes are on the crystal's structure and ground state.", "The ground state's moments on uranium are the spins alone, without the orbital moments that spin–orbit coupling brings. The real moments on uranium, and their order, may be quite different, or they may vanish.", "An order of f orbitals can distort a crystal far more here than it really does.", "In our tests on UO₂, CeO₂ and CeF₃, the gap in r²SCAN+U was about 1 to 3 eV too narrow (against the measured gaps in Chen and Kaltsoyannis, J. Phys. Chem. C 126, 11426, 2022; Lukens et al., Chemical Science, 2023; and Itoh et al., Journal of Luminescence, 2009).", "r²SCAN+U can choose the wrong magnetic order, or give one to a crystal that really has none."], "caution": "The crystal's structure or ground state is in some doubt; see the notes after the results.", "structure": {"cell": {"a": 7.279, "b": 7.974, "c": 8.861, "alpha": 75.4, "beta": 73.37, "gamma": 74.83}, "sites": [["Pb", "1a", 0, 0, 0], ["In", "2i", 0.4393, 0.38, 0.2684], ["U", "1b", 0, 0, 0.5], ["Br", "2i", 0.17, 0.6484, 0.5546], ["Br", "2i", 0.2224, 0.6262, 0.0245], ["Br", "2i", 0.2519, 0.0713, 0.6562], ["Br", "2i", 0.2597, 0.062, 0.1916]], "relaxed_in": "r²SCAN+U (U = 1 eV on uranium)", "starting_structure": "a calculated one from the Alexandria database"}, "values": {"refractive_index_at_long_wavelengths": 2.01, "electronic_permittivity": 4.05, "refractive_index_at_589_nm": 2.19, "refractive_index_at_589_nm_by_polarisation": {"at 35° from a": 2.03, "at 11° from c": 2.16, "at 39° from b": 2.38}, "birefringence_at_long_wavelengths": 0.141, "birefringence_at_589_nm": 0.355, "abbe_number": null, "onset_of_direct_absorption_at_1_per_μm_eV": 2.15, "onset_above_band_gap_eV": 0.08, "onset_of_direct_absorption_at_10_per_μm_eV": 4.27, "direct_absorption_at_589_nm_per_μm": 0, "efficiency_of_an_ideal_solar_cell_0.5_μm_thick_by_direct_absorption_percent": 15.9}, "ground_state": {"method": "r²SCAN+U", "program": "dft", "energy_above_hull_meV_per_atom": 61, "magnetic_order": "ferromagnetic", "kind_of_order_is_decided_in_this_method": false}, "notes_on_the_results": {"notes": ["Every transition is moved up by 0.88 eV, which makes the least direct gap 2.13 eV, as in HSE06. The band gap in HSE06 is 2.06 eV, and without a phonon or the flip of a spin nothing is absorbed between the two.", "The transition across r²SCAN+U's least direct gap, at the zone-boundary point k = (0.5, 0, 0.5), is forbidden or nearly so: its Kane energy 2|p|²/m is under 0.01 eV. The first transition at that point whose mean Kane energy is 1 eV or more lies 2.20 eV higher.", "Some polarisation reaches 1 per μm at 2.13 eV, and at 3.41 eV all of them do, a spread of 1.27 eV. The first polarisation lies at 34° from b and the last at 16° from c, 82° apart. In between, the strongest absorption falls back to 0.44 per μm, at 3.02 eV.", "Up to 9 eV, the mean ε₂, smoothed by 0.1 eV, has peaks of 0.46 at 2.5 eV and 7.1 at 6.5 eV.", "The mean index rises by 0.0239 from 656 to 486 nm, for an Abbe number of 50.0, which doesn't count, since the crystal absorbs at or near those wavelengths.", "Sunlight (AM1.5G) offers 13.2 mA/cm² above the band gap of 2.06 eV, of which a film 500 nm thick on a mirror, with no reflection at its front, absorbs 9.9 by direct transitions. With only the radiative loss of a perfect absorber with that gap, a film's efficiency would be 15.9%.", "The remaining notes are on the crystal's structure and ground state.", "The crystal's relaxation moved far from the starting structure.", "The crystal's relaxation began in space group P2/m with 12 atoms in the primitive cell, and didn't keep that symmetry.", "The magnetic order is undecided, since the lowest states are too close to rank with confidence. The spins lie 7.3 Å or more apart and hardly couple, so they would be paramagnetic at all but the lowest temperatures."]}, "run_times": {"this_property": ["HSE06 single point with band energies, 2 runs (12 atoms, 18 k-points, bands at 6 k-points, spin-polarised): 15 to 44 min each on 16 vCPUs (Intel Xeon).", "PBEsol+U single point, 2 runs (12 atoms, 8 k-points, spin-polarised): 32 s to 4.0 min each on 4 vCPUs (Intel Xeon).", "PBEsol+U search for the lowest filling of the orbitals (12 atoms, 8 k-points, spin-polarised, light settings): 5.1 min on 4 vCPUs (Intel Xeon).", "r²SCAN+U single point with independent-particle optics, 2 runs (12 atoms, 96 k-points, spin-polarised): 3.4 min (1 k-point for the optics, 34 empty bands) and 23 min (91 empty bands, k·p interpolation between the k-points) on 16 vCPUs (Intel Xeon).", "Together these used 23 vCPU-hours."]}}